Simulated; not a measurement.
{"formula": "MgZn2CrN4", "space_group": "Pmn2_1", "property": "refractive index and optical absorption", "method": {"name": "r²SCAN by independent particles, moved to HSE06's gap, without excitons, local fields, phonons or spin–orbit coupling", "program": "dft", "known_error": "In our tests on 54 crystals with direct gaps over 1.2 eV, it missed the refractive index measured below the gap by 3% on average, while Abbe numbers were about a quarter too high, and absorption near the edge was often only half the measured."}, "notes": ["The onsets share the error of HSE06's gap. In our tests on eight compounds of Cr, Fe, Co or Ni without moments, HSE06's gap was always wider than the measured one, by 0.5 to 2.3 eV, about as much as it lay above plain r²SCAN's.", "Coordinates of k are in the reciprocal axes of the conventional cell.", "The remaining notes are on the crystal's structure and ground state.", "The gap in r²SCAN is typically 20 to 30% too narrow, by our tests."], "structure": {"cell": {"a": 6.428, "b": 5.511, "c": 5.2}, "sites": [["Mg", "2a", 0, 0.1554, 0], ["Zn", "4b", 0.2466, 0.3306, 0.4927], ["Cr", "2a", 0, 0.8231, 0.4938], ["N", "2a", 0, 0.1247, 0.5963], ["N", "2a", 0, 0.8127, 0.1623], ["N", "4b", 0.223, 0.6769, 0.6069]], "relaxed_in": "r²SCAN", "starting_structure": "a calculated one from the Alexandria database"}, "values": {"refractive_index_at_long_wavelengths": 2.74, "electronic_permittivity": 7.49, "refractive_index_at_589_nm": 3.09, "refractive_index_at_589_nm_by_polarisation": {"along a": 2.96, "along b": 3.15, "along c": 3.16}, "birefringence_at_long_wavelengths": 0.122, "birefringence_at_589_nm": 0.206, "abbe_number": null, "onset_of_direct_absorption_at_1_per_μm_eV": 2.64, "onset_above_band_gap_eV": 0.41, "onset_of_direct_absorption_at_10_per_μm_eV": 2.71, "direct_absorption_at_589_nm_per_μm": 0, "efficiency_of_an_ideal_solar_cell_0.5_μm_thick_by_direct_absorption_percent": 8.0}, "ground_state": {"method": "r²SCAN", "program": "dft", "energy_above_hull_meV_per_atom": 0, "magnetic_order": "none"}, "notes_on_the_results": {"notes": ["Every transition is moved up by 0.87 eV, which makes the least direct gap 2.64 eV, as in HSE06. The band gap in HSE06 is 2.23 eV, and without phonons nothing is absorbed between the two.", "The transition across r²SCAN's least direct gap, at a point near k = (0.5, 0.33, 0.4), is weak: its Kane energy 2|p|²/m is 0.32 eV, as a mean over polarisations (0.00 along a, 0.47 along b and 0.47 along c). The first transition at that point whose mean Kane energy is 1 eV or more lies 2.53 eV higher. But absorption is strong just above that gap, so the transition across the least direct gap doesn't describe the edge.", "The polarisations' onsets lie close together: their spread, from where one reaches 1 per μm to where all do, is 0.01 eV.", "Up to 10 eV, the mean ε₂, smoothed, has peaks of 8.7 at 3.2 eV, 9.0 at 5.5 eV and 8.9 at 6.2 eV.", "The mean index rises by 0.5518 from 656 to 486 nm, for an Abbe number of 3.8, which doesn't count, since the crystal absorbs at or near those wavelengths.", "Sunlight (AM1.5G) offers 10.1 mA/cm² above the band gap of 2.23 eV, of which a film 500 nm thick on a mirror, with no reflection at its front, absorbs 4.6 by direct transitions. With only the radiative loss of a perfect absorber with that gap, a film's efficiency would be 8.0%. With so indirect a gap a real film also absorbs with a phonon's help, as silicon does, and could be far more efficient."]}, "run_times": {"this_property": ["HSE06 single point with band energies (16 atoms, 5×5×5 k-mesh, bands at 9 k-points): 69 s on 16 vCPUs (AMD EPYC).", "r²SCAN single point with independent-particle optics, 2 runs (16 atoms, 96 k-points): 28 s (1 k-point for the optics, 33 empty bands) and 6.7 min (53 empty bands) on 4 vCPUs (AMD EPYC).", "Together these used 47 vCPU-minutes."]}}